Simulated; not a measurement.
{"formula": "CaNi5Ge3", "space_group": "P4/mbm", "property": "surface energy and work function", "of": {"face": "(1 0 1)", "terminations": ["2 Ni, with 2 Ni at 0.41 Å and NiGe2 at 0.91 Å beneath it as cut", "2 Ni, with NiGe2 at 0.50 Å beneath it as cut"]}, "method": {"name": "r²SCAN on a slab", "program": "dft", "known_error": "In our r²SCAN tests, work functions were 0.2 eV too low on average and up to 0.7 (37 faces of 16 crystals), and five elements' mean surface energies within 21% of measurement; compounds' are untested."}, "notes": ["The slab has no spin, so any moment that Ni would take up at the face is left out.", "The surface stress is rough: in our test on one face of a metal, it went from 0.8 to 1.9 N/m with the mesh and the thickness.", "The cut breaks 17.8 Ni–Ni (2.42 to 2.82 Å), 14.4 Ni–Ge (2.34 to 2.86 Å), 13.3 Ca–Ni (3.10 to 3.34 Å), 8.9 Ca–Ge (3.12 to 3.16 Å) and 2.2 Ge–Ge (2.57 to 2.66 Å) bonds per nm², for the two new faces together.", "The slab's two sides differ, so its energy and stress are their means, and any pair of numbers is in the order of the terminations.", "The slab is bare and stoichiometric. A learned potential (PET-OMat) chose its cut and starting positions, from which r²SCAN relaxed it, with its middle held. A reconstruction may have been missed, and no other thickness was tried."], "values": {"mean_surface_energy_J_per_m2": 1.51, "work_function_eV": [4.11, 4.11], "mean_tensile_surface_stress_averaged_over_directions_N_per_m": 0.9, "outer_atoms_move_out_from_slab_middle_A": [{"Ni": -0.18}, {"Ni": -0.21}]}, "structure": {"cell": {"a": 8.046, "c": 7.77}, "sites": [["Ca", "4g", 0.2485, 0.7485, 0], ["Ni", "2b", 0, 0, 0.5], ["Ni", "2c", 0, 0.5, 0.5], ["Ni", "16l", 0.0253, 0.2462, 0.3234], ["Ge", "4e", 0, 0, 0.1651], ["Ge", "4f", 0, 0.5, 0.1712], ["Ge", "4h", 0.2261, 0.7261, 0.5]], "relaxed_in": "r²SCAN", "starting_structure": "a calculated one from the Materials Cloud three-dimensional crystals database, as copied in the data set Massive Atomic Diversity", "slab": {"atoms": 72, "thickness_A": 11.2, "surface_cell": {"a": 8.05, "b": 11.19, "gamma": 90.0}}}, "ground_state": {"method": "r²SCAN", "program": "dft", "energy_above_hull_meV_per_atom": 0, "magnetic_order": "none"}, "notes_on_the_results": {"notes": ["Another cut of this face gives 1.51 J/m², as the mean of its two sides."]}, "run_times": {"this_property": ["The learned potential PET-OMat, first guess at the structure, which DFT may not use (36 atoms): 11 s on 4 vCPUs (Intel Xeon).", "The learned potential PET-OMat, screening and relaxations of candidate slabs, 3 runs (at most 112 atoms): from 85 s (1 face) to 4.2 min (8 faces) on 16 vCPUs (AMD EPYC), summing to 7.6 min.", "r²SCAN relaxation in a fixed cell, 5 runs (72 atoms, cell with vacuum): from 59 s (25 k-points, 4 steps) to 7.7 min (20 k-points, 5 steps) on 16 vCPUs, summing to 16 min.", "r²SCAN single point, 8 runs: from 48 s (36 atoms, 441 k-points) to 5.4 min (72 atoms, 35 k-points, cell with vacuum) on 16 vCPUs, summing to 19 min.", "Together these used 11 vCPU-hours.", "These runs were for 5 cuts of its faces together."]}}